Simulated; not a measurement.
{"formula": "MgAl2S4", "space_group": "Pnma", "property": "surface energy and band edges", "of": {"face": "(0 1 0)", "termination": "half a plane of AlS2, with MgAlS2 at 1.81 Å beneath it as cut"}, "method": {"name": "r²SCAN on a slab, with HSE06 for the band edges that are marked so", "program": "our DFT code", "known_error": "In our tests on ten faces, ionisation energies were on average 0.4 eV off in HSE06 and 0.8 in r²SCAN, and up to 1.1 and 1.7 too low (MgO), and seven faces' affinities 0.3 and 0.4 eV off on average, and up to 0.9 and 1.2; the surface energy is untested."}, "notes": ["The band edges are the crystal's own, and leave out the face's states in the gap.", "The cut leaves half of one plane on each side, and a face that ends in a whole plane can have very different values.", "The cut breaks 8.1 Al–S (2.24 to 2.45 Å) and 5.4 Mg–S (2.58 to 2.65 Å) bonds per nm², for the two new faces together.", "The slab is bare and stoichiometric. A learned potential (PET-OMat) chose its cut and starting positions, from which r²SCAN relaxed it, with its middle held. A reconstruction may have been missed.", "The remaining notes are on the crystal's structure and ground state.", "The gap in r²SCAN is typically 20 to 30% too narrow, by our tests."], "caution": "The crystal's structure or ground state is in some doubt; see the notes after the results.", "structure": {"cell": {"a": 12.549, "b": 7.234, "c": 5.925}, "sites": [["Mg", "4c", 0.2347, 0.25, 0.4979], ["Al", "4a", 0, 0, 0], ["Al", "4c", 0.4149, 0.25, 0.91], ["S", "4c", 0.0739, 0.25, 0.7711], ["S", "4c", 0.4158, 0.25, 0.2868], ["S", "8d", 0.158, 0.5048, 0.2396]], "relaxed_in": "r²SCAN", "starting_structure": "a measured one from the Crystallography Open Database", "slab": {"atoms": 84, "thickness_A": 21.7, "surface_cell": {"a": 5.93, "b": 12.55, "gamma": 90.0}}}, "values": {"surface_energy_J_per_m2": 0.72, "ionisation_energy_eV": 7.32, "electron_affinity_eV": 3.79, "ionisation_energy_hse06_eV": 7.7, "electron_affinity_hse06_eV": 3.63, "gap_at_face_eV": 2.79, "filled_surface_states_above_valence_top_eV": 0.74, "tensile_surface_stress_averaged_over_directions_N_per_m": 0.3, "outer_atoms_move_out_from_slab_middle_A": {"S": {"least": 0.05, "greatest": 0.41}, "Al": -0.44}}, "ground_state": {"method": "r²SCAN", "program": "our DFT code", "energy_above_hull_meV_per_atom": 0, "magnetic_order": "none"}, "notes_on_the_results": {"notes": ["The remaining notes are on the crystal's structure and ground state.", "Only estimates put some other structures of this formula higher, so one may still be lower. They rest on stored DFT results in ABINIT's r²SCAN, shifted by a fit to the scale of our DFT code's r²SCAN. Only the shift depends on structures that a learned potential relaxed."]}, "run_times": {"this_property": ["The learned potential PET-OMat, first guess at the structure, which DFT may not use (28 atoms): 15 s on 4 vCPUs (Intel Xeon).", "The learned potential PET-OMat, screening and relaxations of candidate slabs, 3 runs (at most 128 atoms): from 1.7 min (1 face) to 7.0 min (13 faces) on 16 vCPUs, summing to 10 min.", "Our DFT code, r²SCAN relaxation in a fixed cell, 6 runs (cell with vacuum): from 15 s (28 atoms, 9 k-points, 5 steps) to 65 s (84 atoms, 6 k-points, 6 steps) on 16 vCPUs (AMD EPYC), summing to 3.9 min.", "Our DFT code, r²SCAN single point, 7 runs: from 19 s (28 atoms, 24 k-points) to 41 s (28 atoms, 12 k-points, cell with vacuum) on 4 vCPUs (AMD EPYC), summing to 3.6 min.", "Our DFT code, r²SCAN single point, 5 runs (cell with vacuum): from 27 s (56 atoms, 8 k-points) to 46 s (84 atoms, 8 k-points) on 16 vCPUs (AMD EPYC), summing to 2.9 min.", "Our DFT code, r²SCAN single point with band energies, 3 runs (cell with vacuum): from 69 s (56 atoms, 12 k-points, bands at 22 k-points) to 1.9 min (84 atoms, 8 k-points, bands at 18 k-points) on 16 vCPUs (AMD EPYC), summing to 4.7 min.", "Our DFT code, r²SCAN single point with band energies (28 atoms, 18 k-points, bands at 1 k-point): 11 s on 4 vCPUs (AMD EPYC).", "Our DFT code, HSE06 single point with band energies (28 atoms, 18 k-points, bands at 4 k-points): 47 s on 16 vCPUs (AMD EPYC).", "Our DFT code, HSE06 single point, 3 runs (cell with vacuum): from 97 s (28 atoms, 6 k-points) to 10 min (56 atoms, 3 k-points) on 16 vCPUs (AMD EPYC), summing to 16 min.", "Together these used 11 vCPU-hours.", "These runs were for 3 cuts of its faces together."]}}